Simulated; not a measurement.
{"material": "amorphous Si₆₁Sr₂₀Al₁₉ oxide", "nominal_atomic_percent": {"Al": 7.02, "O": 63.03, "Si": 22.55, "Sr": 7.39}, "how_its_cells_were_made": "The learned potential PET-MAD-S 1.6 cooled 6 melts of about 101 atoms (starting temperature 3800 to 4500 K) at 84 to 98 K/ps, with its pressure corrected to DFT's, to 45% of their starting temperature, and then to 300 K in a few ps. VASP, in r²SCAN+rVV10 without spin, then relaxed each glass's atoms and volume at 0 K. Springs kept the hot anions from pairing. So fast a quench leaves more disorder than a real glass has, and the composition may really crystallise or unmix.", "cell": "Number 3 of 6. One cell's values scatter about the glass's.", "atoms_in_the_cell": {"Al": 8, "O": 63, "Si": 22, "Sr": 7}, "structure": {"method": "A learned potential's quench, last relaxed in r²SCAN+rVV10 by our DFT code.", "cubic_cell_side_angstrom": 11.451, "positions_angstrom": {"Al": [[1.62, 4.74, 1.18], [6.63, 11.42, 10.65], [1.59, 1.72, 8.94], [0.98, 10.27, 5.56], [2.23, 9.89, 8.59], [6.17, 0.75, 6.93], [11.35, 8.01, 9.16], [10.57, 2.31, 10.54]], "O": [[10.56, 6.52, 9.69], [10.09, 9.22, 9.52], [10.32, 2.01, 0.79], [3.76, 6.81, 7.43], [11.17, 8.88, 5.24], [0.66, 1.56, 10.37], [8.13, 2.8, 2.1], [8.62, 8.86, 6.32], [2.22, 10.66, 4.46], [6.6, 2.22, 5.99], [10.49, 3.98, 10.06], [7.07, 1.73, 10.25], [5.03, 9.88, 3.61], [9.4, 10.63, 4.53], [0.52, 5.63, 0.22], [7.68, 6.37, 6.58], [4.35, 6.35, 0.4], [3.81, 9.28, 8.28], [7.81, 10.23, 10.23], [1.78, 7.17, 5.64], [0.25, 3.17, 5.35], [8.79, 0.12, 1.7], [6.86, 0.21, 3.46], [2.7, 5.58, 2.27], [2.67, 3.69, 0.17], [2.5, 3.22, 8.94], [3.85, 5.42, 5.21], [2.31, 1.55, 5.7], [11.27, 7.47, 7.46], [5.2, 7.19, 9.5], [9.53, 1.41, 9.48], [5.26, 4.85, 2.48], [10.08, 1.56, 3.37], [4.12, 8.05, 5.2], [1.13, 10.24, 7.24], [4.82, 1.19, 7.9], [6.33, 0.17, 0.91], [4.69, 4.52, 10.05], [2.66, 0.24, 9.06], [1.33, 8.84, 9.58], [5.1, 11.03, 10.0], [7.6, 0.54, 7.98], [6.53, 7.76, 4.06], [8.05, 7.94, 8.69], [10.77, 6.16, 5.25], [4.51, 0.73, 4.67], [6.79, 5.71, 11.1], [9.08, 8.16, 3.73], [4.43, 7.49, 2.63], [2.65, 1.55, 3.12], [9.33, 5.49, 0.38], [0.46, 1.66, 7.61], [8.24, 3.04, 7.9], [6.28, 10.81, 5.89], [4.17, 1.97, 10.42], [7.37, 9.4, 2.11], [8.4, 7.9, 11.23], [5.99, 8.32, 7.23], [9.16, 1.44, 5.92], [0.78, 3.72, 2.3], [7.71, 6.74, 1.97], [11.42, 0.43, 5.38], [8.54, 3.97, 5.44]], "Si": [[0.76, 1.86, 6.06], [7.3, 11.03, 2.04], [9.91, 0.7, 4.71], [8.05, 1.75, 8.96], [0.2, 7.28, 5.92], [9.49, 9.08, 4.98], [4.25, 0.71, 9.31], [9.23, 1.68, 1.92], [8.04, 6.46, 0.39], [7.67, 8.05, 2.92], [3.36, 6.78, 5.87], [8.56, 8.86, 9.93], [3.45, 3.44, 10.22], [5.23, 5.99, 10.57], [4.97, 8.3, 3.88], [4.24, 6.0, 1.99], [4.68, 7.96, 8.14], [5.69, 11.11, 4.45], [7.53, 7.84, 7.16], [2.92, 0.68, 4.41], [8.1, 2.69, 6.25], [10.65, 5.4, 10.83]], "Sr": [[1.31, 1.6, 1.25], [10.18, 11.1, 8.01], [10.26, 4.32, 3.64], [6.09, 2.97, 0.89], [2.42, 3.84, 4.11], [9.68, 5.3, 7.47], [6.31, 5.1, 4.89]]}}, "density": {"method": "The volume that VASP's r²SCAN+rVV10 gave after the learned potential's quench.", "known_error": "It was 4% from the measured density (root mean square) in 45 oxide glasses and dense films.", "g_per_cm3": 2.72}, "thermal_conductivity": {"method": "Calculated by the harmonic theory of Allen and Feldman, in r²SCAN+rVV10 without spin, by our plane-wave PAW DFT code. That relaxed the cell's atoms again at its volume, to 0.003 eV/Å, and found its force constants by perturbation theory, at 500 eV and Γ. They were interpolated to 4×4×4 wavevectors, with the long-ranged forces of the Born charges. A mode's diffusivity sums its couplings to the others by the heat flux, and we gave that sum's delta function a Gaussian's standard deviation of 1.4 meV, which is four spacings of the lower half of the modes. The modes have Bose–Einstein statistics, and the structure is frozen at every temperature. Anharmonicity, the long free paths of sound waves, any electrons' heat and a film's interfaces are left out.", "known_error": "It usually reads low, and it failed its check on films. For about 55 bulk oxide glasses at room temperature, it gave a median 0.8 of the measured value, and 0.65 to 1.1 for eight in ten. About a quarter of those were measured as diffusivities, which we multiplied by our own heat capacities. For 19 oxide and nitride films the median was 0.8 too, but that range was 0.5 to 1.6, and it predicted the changes between one laboratory's films no better than assuming none. In–Zn and In–Ga–Zn oxides read 0.45 to 0.75, and no oxide of Hf or Zr could be checked. Other temperatures are nearly unchecked, and the cold values can be much lower still, as Si₃N₄'s was at 100 K.", "at_300_k_w_per_m_k": 0.78, "along_x_y_and_z_at_300_k_w_per_m_k": [0.914, 0.643, 0.784], "by_temperature_w_per_m_k": {"100 K": 0.396, "150 K": 0.546, "200 K": 0.65, "250 K": 0.725, "300 K": 0.78, "400 K": 0.857, "500 K": 0.904, "600 K": 0.935}}, "dielectric_response": {"method": "Perturbation theory in r²SCAN+rVV10 by our DFT code, on a shifted 2×2×2 mesh, with the ions' part from the harmonic modes at Γ. One soft mode can dominate that part in a cell.", "known_error": "These weren't themselves checked against measurements. In 356 oxide cells both constants were a median 2% above those of a method in VASP, whose static constant erred by about 25% against measured oxides. That one was 1.6 to 1.8 times too high for five of nine films with much La or Zr, and only 0.4 to 0.6 of the four highest measured constants, those of Nb₂O₅, SrTa₂O₆, LaLuO₃ and a bismuth borate.", "electronic_dielectric_constant": 2.34, "static_dielectric_constant": 5.94, "mean_born_charges_e": {"Al": 2.59, "O": -1.68, "Si": 3.12, "Sr": 2.39}}, "run_times": ["r²SCAN+rVV10 relaxation, perturbation theory with a field and Allen–Feldman sums in our DFT code (100 atoms): 551 s on 16 vCPUs (AMD EPYC)."]}